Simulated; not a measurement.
{"formula": "ZnTa2O6", "space_group": "C2/m", "property": "Seebeck coefficient against doping and temperature", "of": {"carriers": "electrons"}, "method": {"name": "Boltzmann equation at a constant relaxation time, on r²SCAN's bands with spin–orbit coupling", "program": "The DFT code and BoltzTraP2 26.3.1", "known_error": "In our only tests with gaps over 1 eV in r²SCAN, on three oxides and TiCoSb, whose gaps reach 2.2 eV, it fell short of all 14 measured coefficients, typically by a third."}, "notes": ["BoltzTraP2 interpolated the bands from 372 k-points that symmetry leaves distinct, and misses further points near the edges by about 1 meV.", "Each mass is that of one parabolic band with as many electrons and the same conductivity or Seebeck coefficient.", "The values without an axis are for grains of all orientations side by side. In so low a symmetry the axes are the conductivity's principal ones, which are found anew at each doping and temperature.", "While one sign of carrier conducts, the coefficient depends on how the relaxation time changes with energy, and not on its length. The second set of values has scattering in proportion to the density of states, which in doped crystals missed measurements by more, nearly always falling short, and sometimes had the wrong sign.", "Doping only moves the Fermi level in the static crystal's bands, which is crude at 10²¹ per cm³. Phonon drag and polarons are left out, and whether the crystal can be so doped or so heated isn't calculated.", "The remaining notes are on the crystal's structure and ground state.", "In a wide-gap oxide of Ti, V, Nb, Ta, Mo or W, the gap in r²SCAN is typically 0 to 15% below the measured edge of absorption, by our tests."], "caution": "Some of these results are doubtful; see the notes after them.", "structure": {"cell": {"a": 9.814, "b": 3.78, "c": 6.5, "beta": 114.23}, "sites": [["Zn", "2a", 0, 0, 0], ["Ta", "4i", 0.1822, 0, 0.6461], ["O", "4i", 0.012, 0, 0.7088], ["O", "4i", 0.3035, 0, 0.431], ["O", "4i", 0.3444, 0, 0.9103]], "relaxed_in": "r²SCAN", "starting_structure": "a guess, made by putting other elements into a known structure and scaling its cell"}, "values": {"net_doping_per_cm3": [1e+18, 1e+19, 1e+20, 1e+21], "seebeck_coefficient_microvolt_per_K": {"300 K": [-744, -546, -350, -169], "600 K": [-824, -626, -428, -232], "900 K": [-853, -655, -457, -258]}, "seebeck_coefficient_with_scattering_by_density_of_states_microvolt_per_K": {"300 K": [-648, -451, -260, -106], "600 K": [-786, -587, -391, -210], "900 K": [-840, -642, -444, -251]}, "seebeck_coefficient_by_axis_microvolt_per_K": {"best conducting": {"300 K": [-759, -561, -364, -181], "600 K": [-834, -636, -438, -241], "900 K": [-858, -659, -461, -261]}, "second": {"300 K": [-715, -517, -320, -137], "600 K": [-791, -592, -394, -199], "900 K": [-834, -635, -437, -241]}, "third": {"300 K": [-721, -523, -328, -153], "600 K": [-813, -615, -417, -224], "900 K": [-854, -656, -458, -261]}}, "conductivity_over_relaxation_time_1e18_per_ohm_m_s": {"300 K": [0.013, 0.13, 1.3, 12], "600 K": [0.0097, 0.097, 0.96, 9.1], "900 K": [0.008, 0.08, 0.8, 7.7]}, "conductivity_over_relaxation_time_by_axis_1e18_per_ohm_m_s": {"best conducting": {"300 K": [0.025, 0.25, 2.5, 24], "600 K": [0.021, 0.21, 2.1, 20], "900 K": [0.018, 0.18, 1.8, 17]}, "second": {"300 K": [0.0093, 0.093, 0.9, 7.2], "600 K": [0.0052, 0.052, 0.51, 4.6], "900 K": [0.0038, 0.038, 0.37, 3.5]}, "third": {"300 K": [0.0052, 0.051, 0.5, 4.1], "600 K": [0.0033, 0.033, 0.32, 3.0], "900 K": [0.0026, 0.026, 0.26, 2.5]}}, "fermi_level_above_the_conduction_band_bottom_eV": {"300 K": [-0.15, -0.09, -0.03, 0.04], "600 K": [-0.37, -0.25, -0.13, -0.01], "900 K": [-0.61, -0.43, -0.25, -0.07]}, "conductivity_mass_in_electron_masses": {"300 K": [2.1, 2.1, 2.2, 2.4], "600 K": [2.9, 2.9, 2.9, 3.1], "900 K": [3.5, 3.5, 3.5, 3.7]}, "seebeck_mass_in_electron_masses": {"300 K": [6.9, 7.0, 7.0, 7.3], "600 K": [6.5, 6.5, 6.5, 6.3], "900 K": [5.4, 5.4, 5.4, 5.2]}, "highest_power_factor_over_relaxation_time_1e10_W_per_m_K2_s": {"300 K": 33, "600 K": 49, "900 K": 51}, "doping_at_that_power_factor_per_cm3": {"300 K": 1e+21, "600 K": 1e+21, "900 K": 1e+21}, "seebeck_coefficient_at_that_power_factor_microvolt_per_K": {"300 K": -169, "600 K": -232, "900 K": -258}, "gap_of_these_bands_eV": 4.41}, "ground_state": {"method": "r²SCAN", "program": "dft", "energy_above_hull_meV_per_atom": 78, "magnetic_order": "none"}, "notes_on_the_results": {"notes": ["The bands have a gap of 4.41 eV, against a gap of 4.44 eV without spin–orbit coupling.", "Within 0.3 eV of their bottom, the conduction bands have minima at the zone-boundary point k = (1, 0, 0) (one valley), at a point near k = (0.53, 0.36, −0.62) (4 valleys, 0.01 eV higher), at the zone-boundary point k = (1, 0, −0.5) (one valley, 0.08 eV higher) and at a point near k = (0.89, 0, −0.1) (2 valleys, 0.22 eV higher). Here k is in the reciprocal axes of the conventional cell. Valleys with a barrier of under 15 meV between them count as one.", "The highest power factor is sought among the dopings of 10¹⁷ to 10²¹ per cm³ that give the coefficient the carriers' own sign, and leave the Fermi level within 0.5 eV of the gap. At 300, 600 and 900 K it is still rising at one of those limits.", "The remaining notes are on the crystal's structure and ground state.", "The crystal lies 78 meV per atom above another structure of this formula, a measured one (COD 2002311) in space group Pbcn."]}, "run_times": {"this_property": ["r²SCAN+SOC single point with band energies, 2 runs (9 atoms, 100 k-points): 17 s (bands at 303 k-points) and 18 s (bands at 109 k-points) on 16 vCPUs (Intel Xeon).", "BoltzTraP2, band interpolation and Boltzmann transport (9 atoms, 10 bands, 372 irreducible k-points): 6 s on 4 vCPUs (AMD EPYC).", "BoltzTraP2, band interpolation and search for valleys (9 atoms, 10 bands, 372 irreducible k-points): 3 s on 4 vCPUs (AMD EPYC).", "Together these used 9.9 vCPU-minutes."]}}